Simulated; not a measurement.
{"material": "amorphous Si₀.₇Nb₀.₃O₂.₁₅ on monolayer MoS₂", "family": "amorphous insulators on monolayer channels", "design": {"channel": "MoS2", "host": "Si", "guest": "Nb", "share": 0.3, "nitrogen": 0}, "what": "one periodic stack of amorphous Si₀.₇Nb₀.₃O₂.₁₅ and monolayer MoS₂, with two interfaces", "formula": "Mo12Nb12H8O90S24Si28", "method": "A stack is periodic, with one perfect trigonal prismatic sheet of 12 formula units between the two faces of a film of the insulator. The film was melted and quenched alone by the learned potential PET-MAD, with every mass set to 25 u, and four hydrogens on each face, which extra anions balance (two H₂O in an oxide). Restraints kept it within 21 Å, the anions apart, and each hydrogen on an anion near its face. That potential, with D3's dispersion, laid the sheet on the film and set the stack's height. Then r²SCAN+rVV10 relaxed its atoms for up to about eight steps at Γ, and r²SCAN at one other k-point lined up the sheet and the film's middle by the potentials at their atoms. The insulator's edges are medians over 6 cells of the glass alone, which PET-MAD quenched and r²SCAN relaxed. They are from PBE0 with 1/ε∞ of exact exchange, in one snapshot of PET-MAD's zero-point and 300 K vibrations. The sheet is cut from the 2H crystal, as r²SCAN+rVV10 relaxes that. Its edges are the free sheet's in HSE06, each moved as spin–orbit coupling moves r²SCAN's. The code is our DFT code, but for the crystal, the spin–orbit shifts and the glass's ε∞, which are VASP's.", "check_against_measurements": {"summary": "This method failed its check, against 20 barriers for holes by photoemission on MoS₂ and WS₂ of one or more layers. A change of insulator was 1.31 eV off (root mean square), where 0.5 was allowed and predicting no change gives 1.28. The values were 1.0 eV off, and the worst, one each of TiO₂ and ZnO, 2.5 eV. Three changes of channel on silica were 0.95 eV off, against 0.57. Six conduction edges by internal photoemission were from 0.4 eV too low to 1.4 eV too high. These figures are from before hydrogen was tethered to the anions in the melt. The channel's gap, which the barrier for electrons subtracts, is unchecked, as are the density, the permittivity and the bonds.", "properties": {}}, "caveats": ["The barriers rest on the dipoles of the film's faces, which the potential and the assumed amount of hydrogen set, and the standard errors leave that out. The potential feels no long-range field, and nothing keeps a film unpolarised. So a stack's barriers are for the film's middle, between faces whose own can differ by 2 eV. An insulator that is grown on a sheet may meet it quite differently, and its screening of the sheet's gap isn't included.", "A stack has a gap if r²SCAN gives it over 0.3 eV at its one k-point. The others are averaged in, and the mean is unsound if they are the majority.", "By our own rule, a cell is partly crystallised if its cations' strongest Bragg peak is over half a perfect crystal's. Glassy ones have 0.15 to 0.4 of it, and some lie between.", "The hybrid's gaps of these glasses can miss those of real films by about 2 eV either way. Silica's is 9.9 eV against a measured 8.9 (Afanas'ev and Stesmans, 2000).", "The quick quench leaves defects in some films, such as molecules of water, or silicon with under four anions."], "against_photoemission": "This very pair wasn't compared. In the check's SiO₂ on monolayer MoS₂, the insulator's conduction edge over the channel's valence edge is 1.41 eV above one group's measured value. In the check's SiO₂ on multilayer MoS₂, the insulator's conduction edge over the channel's valence edge is 0.97 eV above one group's measured value. This design may miss by another amount.", "this_stack": {"electron_barrier_ev": 2.66, "hole_barrier_ev": 2.806, "r2scan_gap_at_one_k_point_ev": 1.377}, "mean_of_all_stacks": {"electron_barrier_ev": 1.332, "hole_barrier_ev": 4.138, "percent_with_a_gap": 87.5}, "partly_crystallised": false, "strongest_bragg_peak_of_the_cations": 0.36, "closest_pair_across_without_hydrogen": {"atoms": "S–O", "angstrom": 2.88}, "hydrogens_on_no_anion": 0, "oxygens_with_two_or_more_hydrogens": 1, "silicons_with_under_four_anions": 0, "quench_ps": 13.8, "structure_from_learned_potential": {"lattice_angstrom": [[11.0, 0.0, 0.0], [-5.5, 9.526, 0.0], [0.0, 0.0, 27.145]], "sites_fractional": [["Mo", 0.1372, 0.6223, 0.0557], ["S", 0.8046, 0.2885, 0.9977], ["S", 0.8034, 0.2882, 0.1109], ["Mo", 0.3037, 0.9543, 0.0551], ["S", 0.9712, 0.6226, 0.9979], ["S", 0.9697, 0.6219, 0.1127], ["Mo", 0.1371, 0.1208, 0.0565], ["S", 0.804, 0.7893, 0.9983], ["S", 0.8043, 0.7883, 0.1129], ["Mo", 0.3044, 0.4556, 0.0562], ["S", 0.9715, 0.121, 0.9988], ["S", 0.9706, 0.1223, 0.1138], ["Mo", 0.4709, 0.7882, 0.0557], ["S", 0.1373, 0.4559, 0.9989], ["S", 0.1365, 0.4553, 0.1128], ["Mo", 0.4712, 0.2887, 0.056], ["S", 0.1369, 0.9556, 0.9982], ["S", 0.1366, 0.9523, 0.1124], ["Mo", 0.6379, 0.6228, 0.0556], ["S", 0.3037, 0.2875, 0.9999], ["S", 0.3052, 0.2893, 0.1136], ["Mo", 0.8044, 0.9547, 0.0561], ["S", 0.4707, 0.6219, 0.9986], ["S", 0.4717, 0.6229, 0.1131], ["Mo", 0.6364, 0.1207, 0.0549], ["S", 0.3047, 0.788, 0.9982], ["S", 0.3044, 0.7888, 0.1128], ["Mo", 0.8039, 0.4561, 0.0549], ["S", 0.4704, 0.1225, 0.9979], ["S", 0.4697, 0.1206, 0.1125], ["Mo", 0.9698, 0.7881, 0.0552], ["S", 0.6365, 0.4557, 0.9982], ["S", 0.6384, 0.4568, 0.1127], ["Mo", 0.9711, 0.2879, 0.0554], ["S", 0.6381, 0.9541, 0.9985], ["S", 0.6374, 0.9556, 0.1128], ["O", 0.5542, 0.6691, 0.8609], ["Si", 0.7085, 0.0918, 0.8224], ["O", 0.5851, 0.1014, 0.5667], ["O", 0.1433, 0.204, 0.4023], ["Nb", 0.282, 0.0327, 0.2662], ["O", 0.9676, 0.0334, 0.5698], ["Si", 0.6707, 0.8529, 0.6802], ["O", 0.9141, 0.3482, 0.2124], ["O", 0.1343, 0.3242, 0.2231], ["O", 0.418, 0.9943, 0.6447], ["O", 0.1784, 0.6984, 0.306], ["O", 0.6579, 0.4337, 0.3158], ["O", 0.0609, 0.3306, 0.8017], ["O", 0.0161, 0.8753, 0.5031], ["Nb", 0.0732, 0.136, 0.2476], ["Si", 0.4607, 0.6192, 0.291], ["Nb", 0.7223, 0.1198, 0.4122], ["O", 0.9348, 0.6475, 0.5697], ["Si", 0.517, 0.0087, 0.689], ["O", 0.0008, 0.6738, 0.7423], ["O", 0.713, 0.9454, 0.4292], ["O", 0.3859, 0.1931, 0.7759], ["O", 0.0474, 0.6023, 0.6502], ["O", 0.0565, 0.8406, 0.2693], ["O", 0.7148, 0.0799, 0.2352], ["Si", 0.1505, 0.001, 0.6597], ["Nb", 0.2244, 0.4583, 0.7664], ["O", 0.0673, 0.4345, 0.2958], ["O", 0.1517, 0.5902, 0.2172], ["O", 0.3876, 0.4428, 0.5187], ["Si", 0.3231, 0.5922, 0.3878], ["O", 0.4526, 0.8494, 0.5231], ["Si", 0.5889, 0.5429, 0.6543], ["O", 0.1432, 0.5651, 0.7376], ["O", 0.0285, 0.0366, 0.6755], ["O", 0.4011, 0.303, 0.3485], ["Si", 0.8, 0.9312, 0.5782], ["O", 0.4754, 0.2819, 0.5614], ["O", 0.4772, 0.4885, 0.6098], ["Si", 0.0778, 0.5505, 0.335], ["Si", 0.2843, 0.7458, 0.5217], ["O", 0.1223, 0.3344, 0.4834], ["O", 0.6232, 0.1237, 0.864], ["O", 0.3843, 0.2629, 0.8886], ["O", 0.7871, 0.9153, 0.7244], ["Si", 0.7594, 0.25, 0.2354], ["Si", 0.0406, 0.2104, 0.4438], ["O", 0.2591, 0.5904, 0.5127], ["Nb", 0.1951, 0.952, 0.4702], ["O", 0.2184, 0.7909, 0.4758], ["Si", 0.7826, 0.6327, 0.5764], ["O", 0.9174, 0.5138, 0.3456], ["O", 0.3507, 0.5392, 0.3353], ["O", 0.7746, 0.7747, 0.5743], ["O", 0.1961, 0.1204, 0.5042], ["O", 0.3251, 0.3941, 0.8167], ["O", 0.1175, 0.1797, 0.862], ["Si", 0.4975, 0.4365, 0.555], ["O", 0.3923, 0.689, 0.2552], ["O", 0.7473, 0.946, 0.6324], ["O", 0.4809, 0.4896, 0.2701], ["O", 0.8756, 0.403, 0.7118], ["O", 0.5395, 0.4333, 0.7005], ["O", 0.6819, 0.0305, 0.3452], ["O", 0.4502, 0.7517, 0.3925], ["O", 0.7176, 0.9687, 0.538], ["O", 0.2676, 0.4217, 0.9073], ["O", 0.7496, 0.1952, 0.7759], ["O", 0.3582, 0.1267, 0.4343], ["Si", 0.8035, 0.2355, 0.7192], ["Si", 0.0705, 0.4266, 0.2365], ["O", 0.9167, 0.2308, 0.4174], ["O", 0.1656, 0.1123, 0.3017], ["O", 0.2959, 0.678, 0.8175], ["Nb", 0.7953, 0.9918, 0.3013], ["O", 0.0133, 0.0815, 0.7731], ["Si", 0.0317, 0.0289, 0.5164], ["Si", 0.2612, 0.7196, 0.2537], ["Si", 0.9409, 0.0556, 0.7185], ["O", 0.3111, 0.8828, 0.2386], ["Si", 0.7597, 0.3784, 0.337], ["O", 0.8984, 0.9698, 0.2394], ["Nb", 0.4848, 0.7326, 0.8109], ["O", 0.5413, 0.8753, 0.6955], ["O", 0.6033, 0.9265, 0.8076], ["O", 0.7637, 0.282, 0.2925], ["O", 0.8408, 0.9057, 0.348], ["Si", 0.0067, 0.5587, 0.7058], ["Si", 0.275, 0.311, 0.8706], ["O", 0.1857, 0.0773, 0.2127], ["O", 0.7369, 0.5685, 0.6328], ["O", 0.6086, 0.6883, 0.6754], ["O", 0.9518, 0.0677, 0.4746], ["Si", 0.4946, 0.3662, 0.2996], ["O", 0.2045, 0.7346, 0.574], ["Si", 0.5938, 0.002, 0.5249], ["O", 0.2085, 0.9899, 0.714], ["O", 0.6082, 0.7528, 0.3086], ["O", 0.6674, 0.1542, 0.6848], ["Nb", 0.1345, 0.7166, 0.7954], ["O", 0.3368, 0.5049, 0.4324], ["O", 0.0839, 0.8498, 0.6324], ["Si", 0.0078, 0.1685, 0.8202], ["O", 0.2537, 0.3604, 0.7229], ["Si", 0.278, 0.4689, 0.4879], ["O", 0.2699, 0.1177, 0.6261], ["O", 0.0328, 0.6497, 0.8461], ["O", 0.8524, 0.1031, 0.8434], ["O", 0.4481, 0.6057, 0.7606], ["O", 0.6618, 0.5296, 0.5385], ["O", 0.4464, 0.0079, 0.7422], ["O", 0.1606, 0.5594, 0.3852], ["O", 0.6553, 0.6559, 0.4117], ["O", 0.1229, 0.9411, 0.4066], ["Nb", 0.6456, 0.7918, 0.3856], ["Si", 0.3182, 0.0311, 0.7575], ["Nb", 0.4645, 0.3896, 0.7645], ["O", 0.6255, 0.0913, 0.4728], ["O", 0.6055, 0.4754, 0.8035], ["O", 0.7033, 0.2749, 0.384], ["Nb", 0.2618, 0.1322, 0.3809], ["O", 0.9197, 0.1899, 0.7074], ["O", 0.956, 0.1621, 0.3004], ["Si", 0.0716, 0.7129, 0.6052], ["O", 0.3147, 0.9906, 0.537], ["O", 0.6506, 0.2729, 0.2027], ["O", 0.2353, 0.9165, 0.8017], ["O", 0.4425, 0.2266, 0.2623], ["O", 0.3107, 0.0185, 0.3314], ["Nb", 0.4146, 0.1025, 0.5856], ["H", 0.6913, 0.033, 0.2036], ["H", 0.9835, 0.8583, 0.2567], ["H", 0.5653, 0.2564, 0.2201], ["H", 0.0277, 0.8022, 0.3021], ["H", 0.3495, 0.4894, 0.9252], ["H", 0.5926, 0.6068, 0.8552], ["H", 0.6703, 0.2143, 0.8798], ["H", 0.3951, 0.1954, 0.8693]]}, "structure_after_r2scan": {"lattice_angstrom": [[11.0, 0.0, 0.0], [-5.5, 9.526, 0.0], [0.0, 0.0, 27.145]], "sites_fractional": [["Mo", 0.1113, 0.5902, 0.0564], ["S", 0.7781, 0.2565, 0.9979], ["S", 0.7786, 0.2553, 0.1119], ["Mo", 0.2782, 0.9233, 0.056], ["S", 0.9452, 0.5902, 0.9986], ["S", 0.9443, 0.5892, 0.114], ["Mo", 0.1117, 0.0893, 0.0569], ["S", 0.7785, 0.7569, 0.9989], ["S", 0.7786, 0.7565, 0.1142], ["Mo", 0.2778, 0.4231, 0.0566], ["S", 0.9455, 0.0887, 0.9988], ["S", 0.9455, 0.0908, 0.1143], ["Mo", 0.4448, 0.757, 0.0566], ["S", 0.1112, 0.4239, 0.999], ["S", 0.1107, 0.423, 0.1133], ["Mo", 0.4451, 0.2568, 0.0564], ["S", 0.1113, 0.9233, 0.9988], ["S", 0.1114, 0.9216, 0.1138], ["Mo", 0.6122, 0.5901, 0.0564], ["S", 0.2773, 0.2556, 0.9997], ["S", 0.2788, 0.2571, 0.1142], ["Mo", 0.7787, 0.9233, 0.0566], ["S", 0.4455, 0.5906, 0.9995], ["S", 0.4449, 0.5899, 0.1142], ["Mo", 0.611, 0.0896, 0.0556], ["S", 0.2784, 0.7564, 0.9987], ["S", 0.2782, 0.7572, 0.1138], ["Mo", 0.7783, 0.4233, 0.0559], ["S", 0.4443, 0.0905, 0.9984], ["S", 0.4447, 0.0895, 0.1137], ["Mo", 0.9448, 0.7562, 0.0562], ["S", 0.6114, 0.4235, 0.9987], ["S", 0.6123, 0.4239, 0.1138], ["Mo", 0.9453, 0.2561, 0.0556], ["S", 0.6118, 0.9225, 0.9988], ["S", 0.6118, 0.9243, 0.114], ["O", 0.5659, 0.681, 0.8629], ["Si", 0.7209, 0.1026, 0.8218], ["O", 0.5939, 0.1119, 0.5667], ["O", 0.1494, 0.2138, 0.4011], ["Nb", 0.2855, 0.0357, 0.2665], ["O", 0.9763, 0.0473, 0.5685], ["Si", 0.6799, 0.8658, 0.6791], ["O", 0.9163, 0.349, 0.2124], ["O", 0.1361, 0.3236, 0.223], ["O", 0.4265, 0.0027, 0.6442], ["O", 0.1835, 0.6988, 0.3062], ["O", 0.6637, 0.4382, 0.3143], ["O", 0.0723, 0.3431, 0.7995], ["O", 0.0256, 0.886, 0.5033], ["Nb", 0.0739, 0.1362, 0.2491], ["Si", 0.467, 0.6253, 0.2906], ["Nb", 0.7234, 0.1239, 0.4111], ["O", 0.9395, 0.6574, 0.5685], ["Si", 0.5268, 0.0225, 0.6887], ["O", 0.0042, 0.6832, 0.7435], ["O", 0.7171, 0.9513, 0.4305], ["O", 0.3851, 0.2043, 0.7737], ["O", 0.0517, 0.6179, 0.6503], ["O", 0.0626, 0.8441, 0.2749], ["O", 0.7178, 0.0798, 0.2353], ["Si", 0.1617, 0.0128, 0.659], ["Nb", 0.2356, 0.4779, 0.7669], ["O", 0.071, 0.4343, 0.2957], ["O", 0.1551, 0.5907, 0.2173], ["O", 0.3882, 0.4468, 0.5188], ["Si", 0.3276, 0.5963, 0.3872], ["O", 0.4592, 0.8581, 0.5255], ["Si", 0.5951, 0.5552, 0.6532], ["O", 0.1527, 0.5816, 0.7366], ["O", 0.0414, 0.0513, 0.674], ["O", 0.4075, 0.3109, 0.3477], ["Si", 0.809, 0.9451, 0.577], ["O", 0.4859, 0.2934, 0.5608], ["O", 0.482, 0.4975, 0.6091], ["Si", 0.0814, 0.5506, 0.3346], ["Si", 0.2914, 0.7547, 0.5213], ["O", 0.1248, 0.3427, 0.4818], ["O", 0.6379, 0.1354, 0.864], ["O", 0.4003, 0.2871, 0.8886], ["O", 0.7988, 0.9249, 0.7225], ["Si", 0.7617, 0.2497, 0.2353], ["Si", 0.0442, 0.2181, 0.4419], ["O", 0.2675, 0.6003, 0.5111], ["Nb", 0.2043, 0.9635, 0.4696], ["O", 0.2302, 0.8035, 0.4752], ["Si", 0.7883, 0.645, 0.5751], ["O", 0.9215, 0.5157, 0.3448], ["O", 0.3572, 0.5453, 0.3348], ["O", 0.7836, 0.7885, 0.5737], ["O", 0.2049, 0.1315, 0.5036], ["O", 0.3363, 0.4125, 0.8166], ["O", 0.1318, 0.1916, 0.8592], ["Si", 0.5022, 0.4456, 0.5543], ["O", 0.398, 0.6938, 0.2544], ["O", 0.7559, 0.9597, 0.6313], ["O", 0.4884, 0.497, 0.2694], ["O", 0.8859, 0.4149, 0.7121], ["O", 0.55, 0.4483, 0.6999], ["O", 0.6826, 0.0326, 0.3458], ["O", 0.4519, 0.7575, 0.3922], ["O", 0.7258, 0.9809, 0.5368], ["O", 0.2692, 0.4323, 0.9063], ["O", 0.7591, 0.2039, 0.7748], ["O", 0.3645, 0.1356, 0.4344], ["Si", 0.8127, 0.247, 0.7183], ["Si", 0.0732, 0.4267, 0.2362], ["O", 0.9186, 0.2343, 0.4153], ["O", 0.1699, 0.1172, 0.3026], ["O", 0.3053, 0.6841, 0.8149], ["Nb", 0.7965, 0.9907, 0.3015], ["O", 0.0249, 0.0938, 0.771], ["Si", 0.0405, 0.0394, 0.5155], ["Si", 0.2648, 0.7212, 0.2535], ["Si", 0.9511, 0.0671, 0.7167], ["O", 0.3132, 0.8846, 0.2392], ["Si", 0.7633, 0.3813, 0.3361], ["O", 0.9, 0.9647, 0.2427], ["Nb", 0.4979, 0.7434, 0.812], ["O", 0.5538, 0.8911, 0.6964], ["O", 0.6144, 0.9371, 0.807], ["O", 0.7662, 0.2821, 0.2924], ["O", 0.8454, 0.9126, 0.3499], ["Si", 0.0137, 0.5725, 0.706], ["Si", 0.2855, 0.3266, 0.8699], ["O", 0.1847, 0.0741, 0.2138], ["O", 0.743, 0.581, 0.6315], ["O", 0.6132, 0.7008, 0.6732], ["O", 0.96, 0.0754, 0.4731], ["Si", 0.5001, 0.3717, 0.2984], ["O", 0.208, 0.7391, 0.5731], ["Si", 0.5999, 0.0116, 0.5245], ["O", 0.2132, 0.9901, 0.713], ["O", 0.6133, 0.7602, 0.3087], ["O", 0.6763, 0.1691, 0.6837], ["Nb", 0.1445, 0.7296, 0.7948], ["O", 0.3435, 0.5099, 0.4317], ["O", 0.0934, 0.8655, 0.6289], ["Si", 0.0208, 0.1809, 0.8182], ["O", 0.2702, 0.3856, 0.7226], ["Si", 0.2819, 0.4752, 0.4868], ["O", 0.2858, 0.1338, 0.628], ["O", 0.0459, 0.6621, 0.846], ["O", 0.8659, 0.1147, 0.8418], ["O", 0.471, 0.6229, 0.7617], ["O", 0.6656, 0.5434, 0.5374], ["O", 0.4573, 0.0257, 0.7416], ["O", 0.1639, 0.5598, 0.385], ["O", 0.6528, 0.6584, 0.4117], ["O", 0.1289, 0.9514, 0.4064], ["Nb", 0.6481, 0.7981, 0.3868], ["Si", 0.3247, 0.0421, 0.7567], ["Nb", 0.4728, 0.4032, 0.7637], ["O", 0.6251, 0.0956, 0.472], ["O", 0.6132, 0.4815, 0.803], ["O", 0.7049, 0.2793, 0.3835], ["Nb", 0.2684, 0.1412, 0.3803], ["O", 0.9274, 0.1998, 0.7058], ["O", 0.9558, 0.1645, 0.2994], ["Si", 0.0769, 0.7243, 0.6037], ["O", 0.3181, 0.9984, 0.5385], ["O", 0.6511, 0.2701, 0.2028], ["O", 0.2454, 0.9293, 0.8017], ["O", 0.4449, 0.2315, 0.2616], ["O", 0.3188, 0.0267, 0.3319], ["Nb", 0.4241, 0.1136, 0.5853], ["H", 0.6805, 0.0274, 0.2051], ["H", 0.9861, 0.8596, 0.2646], ["H", 0.5669, 0.2567, 0.2202], ["H", 0.0424, 0.8081, 0.3082], ["H", 0.3441, 0.4944, 0.9282], ["H", 0.5949, 0.6109, 0.8582], ["H", 0.6894, 0.2091, 0.8875], ["H", 0.4165, 0.2206, 0.871]]}, "definitions": "The barrier for holes is the channel's valence edge less the insulator's, and that for electrons is the insulator's conduction edge less the channel's. By our own rule, the glass's valence edge passes over one filled level for every 20 anions, which in oxides usually puts it 0.2 to 0.7 eV under the highest, and with nitrogen can put it further. Its conduction edge passes over up to as many empty levels that are spread over fewer than ten atoms.", "run_times": ["r²SCAN and HSE06 on the channel in our DFT code, 2 runs (3 to 12 atoms): 8 to 30 s each on 16 vCPUs (AMD EPYC, Intel Xeon).", "melt, quench and vibrations of the glass with PET-MAD, 6 runs (107 atoms): 1,964 to 2,079 s each on 4 vCPUs (AMD EPYC).", "r²SCAN relaxation of the glass in our DFT code, 6 runs (107 atoms): 195 to 845 s each on 16 vCPUs (AMD EPYC).", "levels of the glass in our DFT code, once with HSE06 and twice with dielectric-dependent PBE0, 6 runs (107 atoms): 280 to 565 s each on 16 vCPUs (AMD EPYC, Intel Xeon).", "melt and quench of the film with PET-MAD, 16 runs (138 atoms): 1,981 to 4,602 s each on 4 vCPUs (AMD EPYC).", "relaxation of the sheet on the film with PET-MAD and D3, 16 runs (174 atoms): 492 to 724 s each on 4 vCPUs (AMD EPYC).", "r²SCAN+rVV10 relaxation of the stack in our DFT code, 16 runs (174 atoms): 58 to 160 s each on 16 vCPUs (AMD EPYC)."]}